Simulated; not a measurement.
{"formula": "TiPd3In", "space_group": "C2/c", "property": "plasma frequency and Fermi velocity", "method": {"name": "r²SCAN", "program": "The DFT code and BoltzTraP2 26.3.1", "known_error": "In our tests on 28 metals, its plasma frequencies missed the measured ones by 13% in the median and were mostly too high, most of all in the magnets Fe and FeSn, at 1.7 and 2.6 times the measured."}, "notes": ["BoltzTraP2 interpolated the bands from 3010 irreducible k-points. The sums over the Fermi surface are at 300 K, without spin–orbit coupling. The plasma frequency is Drude's, unscreened. All electrons are taken to have one mean free path λ, which isn't calculated. Correlations that make electrons heavier are left out."], "structure": {"cell": {"a": 4.753, "b": 14.484, "c": 4.758, "beta": 103.5}, "sites": [["Ti", "4e", 0, 0.1397, 0.25], ["Pd", "4e", 0, 0.5548, 0.25], ["Pd", "4e", 0, 0.7503, 0.25], ["Pd", "4e", 0, 0.9488, 0.25], ["In", "4e", 0, 0.3532, 0.25]], "relaxed_in": "r²SCAN", "starting_structure": "a calculated one from the Alexandria database"}, "values": {"plasma_frequency_eV": 2.7, "rms_fermi_velocity_1e5_m_per_s": 2.86, "resistivity_times_mean_free_path_1e-16_ohm_m2": 20.9, "lowest_plasma_frequency_eV": 2.09, "highest_plasma_frequency_eV": 3.25, "resistivity_times_mean_free_path_along_best_axis_1e-16_ohm_m2": 15.7, "resistivity_times_mean_free_path_along_worst_axis_1e-16_ohm_m2": 30.3}, "ground_state": {"method": "r²SCAN", "program": "dft", "energy_above_hull_meV_per_atom": 13, "magnetic_order": "none"}, "notes_on_the_results": {"notes": ["The plasma frequency is 3.25 eV at 6° from [10−1], 2.64 at 6° from [101] and 2.09 along b, with a root mean square of 2.70. On their own k-mesh, these sums have 0.54 states per eV and atom at the Fermi level.", "The resistivity times λ is 15.7 × 10⁻¹⁶ Ω m² at 5° from [10−1], 21.4 at 5° from [101] and 30.3 along b, with a harmonic mean of 20.9."]}, "run_times": {"this_property": ["r²SCAN single point with band energies, 9 runs (10 atoms, 320 k-points): from 12 s (bands at 153 k-points) to 29 s (bands at 1,085 k-points) on 16 vCPUs (AMD EPYC), summing to 3.3 min.", "BoltzTraP2, band interpolation and Boltzmann transport, 4 runs (10 atoms, 6 bands): from 4 s (153 irreducible k-points) to 48 s (3,010 irreducible k-points) on 4 vCPUs (Intel Xeon), summing to 63 s.", "Together these used 57 vCPU-minutes."]}}